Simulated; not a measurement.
{"property": "adsorption energy", "adsorbate": "O2", "adsorbate_name": "oxygen", "adsorbate_formula": "O2", "surface": "bare θ-TaN(0001), ending in Ta", "series": ["Adsorption of light diatomic gases on bare θ-TaN(0001), ending in Ta, changing the molecule", "Adsorption of oxidants on bare θ-TaN(0001), ending in Ta, changing the oxidant", "Adsorption of O2 on the bare close-packed faces of TiN, TaN and WC, changing the compound"], "definition": "The energy of the slab with one adsorbate, less those of the relaxed clean slab and the free adsorbate, so that a negative one means binding. It has no zero-point, thermal or spin–orbit term.", "method": "Plane-wave PAW DFT, with a dipole correction and Gaussian smearing of 0.2 eV, extrapolated to none. r²SCAN+rVV10 relaxed the slabs at a cutoff of 570 eV with a shifted 2×2 mesh, and their energies are single points with a shifted 3×3 mesh. rev-vdW-DF2, vdW-DF2 and RPBE each relaxed the lowest structure and its references again, with no search of its own (so a looser form may be lower in it) and with the slab scaled to its own lattice, at 510 eV (570 for vdW-DF2). The free adsorbate is in a box, at Γ with 0.01 eV of smearing. The DFT code's cutoffs are the middle of a smooth edge, and its single points have its search for lower electronic states. Its runs with the adsorbate are spin-polarised, with a free moment.", "slab": "The slab was cut from the bulk crystal, with 7 atomic layers, and Ta outermost on both sides. The lowest 3 are held at the bulk's places. Its cell has 48 Ta and 36 N, and one adsorbate on one side, which is 1.12 per nm².", "search": "The learned potential PET-MAD with D3 and another learned potential proposed poses from 208 starts and 24 further moves. DFT took a few steps in 7 trials, and went on to relax 3. The search was for the whole molecule, and didn't look for its reactions, whose products may lie much lower. Starts were put in contact, so a barrier may lie between the gas and a structure here.", "known_errors": "Against 5 measured energies of small molecules on RuO₂, IrO₂ and TiN, r²SCAN+rVV10 failed our check. It missed them by 0.47 eV on average (41% of their mean), mostly binding too strongly. The other methods' errors in the energies were 31% in rev-vdW-DF2, 17% in vdW-DF2 and 36% in RPBE. None of those adsorbates split or took the slab's atoms. Against the RPA on its own structures, on Cu, Ru, Mo and TiN, r²SCAN+rVV10 bound molecules more strongly by 0.42 eV on average (44%, in 38 cases), and atoms and radicals by 0.45 eV (12%, in 17). rev-vdW-DF2 did so by 21% and 13%. In 70 random cases, two searches that were at least as thorough as this one differed by over 0.05 eV in five (by up to 1.2 eV, or about 50%), and in a sixth only one of them found a minimum with the molecule whole. So a lower structure is missed in a few per cent or more. In 25 cases, 1.3 to 2 times the area moved the energy by 0.02 eV on average (1%), and 0.19 at most. On ten metallic faces two more held layers moved CO's and O's energies by 0.06 eV on average (2%), and by 0.13 at most.", "notes": ["θ-TaN has the structure of WC, and isn't the usual hexagonal phase, ε. Barrier films are mostly cubic or amorphous.", "The energies here count from a higher, metastable form."], "outcome": "No start stayed whole when DFT relaxed it, even one that began with no bond to the surface, so there is no value for the whole adsorbate. The rest is for the lowest product of those starts or of the same at other sites, which needn't be the lowest that there is.", "energy_of_that_product_eV": {"r²SCAN+rVV10": -11.57, "rev-vdW-DF2": -11.07, "vdW-DF2": -10.91, "RPBE": -10.05}, "agreement": "The 4 functionals agree on the sign. They span 1.52 eV, or 13% of r²SCAN+rVV10's value.", "in_r²SCAN+rVV10": {"geometry": {"about": "A bond here is a distance within 0.4 Å of the sum of two covalent radii, or 0.3 Å with H.", "binding": "It is split into 2 × O (bonded to the surface's Ta). Within the adsorbate 1 O–O bond opened.", "bonds_to_the_surface": {"adsorbate O to surface Ta (which had 3 N among its neighbours)": {"ang": [2.01, 2.01, 2.06, 2.06, 2.09, 2.09], "bond_index_ICOBI": [0.67, 0.67, 0.6, 0.6, 0.54, 0.54]}}, "height_of_its_lowest_O_over_the_outermost_Ta_ang": 1.17, "largest_move_in_the_slab_but_for_H_ang": {"Ta": 0.03}, "shortest_distance_to_its_periodic_images_ang": 7.75}, "rVV10's_term_within_the_whole_eV": -0.21, "bader_charges_e": {"net_on_the_adsorbate's_atoms": -2.46, "at_its_closest_bonds_before_and_after": {"adsorbate O": [0.0, -1.23], "surface Ta (which had 3 N among its neighbours)": [0.79, 1.18]}}, "dipole_of_the_free_adsorbate_debye": 0.0, "work_function_clean_and_covered_eV": [5.23, 5.18], "d_band_centre_of_the_clean_site_from_the_fermi_level_eV": {"Ta": 1.42}, "moments_muB": {"free_adsorbate": 2.0, "clean_slab": 0.0, "slab_with_the_adsorbate": 1.42, "of_which_on_the_adsorbate_by_hirshfeld": 0.0, "largest_on_an_atom_of_the_slab": {"Ta": 0.12}}, "structure": {"about": "In Å, from the slab's nearest atom, with z along the outward normal.", "cell_ang": [[10.15, 0.0, 0.0], [-5.075, 8.79, 0.0], [0.0, 0.0, 26.0]], "adsorbate": ["O 0.84 1.41 1.16", "O 3.39 -0.06 1.16"], "nearest_atoms_of_the_slab": ["Ta 0.00 0.00 0.00", "Ta 2.58 -1.49 0.00", "Ta 5.08 0.00 0.00", "Ta 0.04 2.91 0.00", "Ta 2.57 1.47 0.00", "N 3.42 0.01 -1.48", "N 0.88 1.47 -1.48", "Ta 5.12 -2.96 -0.03", "Ta -2.54 1.46 -0.03", "Ta 5.12 2.95 -0.03", "Ta 2.58 4.42 -0.03"]}}, "as_the_other_functionals_relaxed_it": {"rev-vdW-DF2": {"lattice_longer_by_percent": 0.3, "bond_from_its_O_to_Ta_ang": 2.03}, "vdW-DF2": {"lattice_longer_by_percent": 2.7, "bond_from_its_O_to_Ta_ang": 2.07}, "RPBE": {"lattice_longer_by_percent": 1.2, "bond_from_its_O_to_Ta_ang": 2.04}}, "orbital_levels_from_the_vacuum_eV": {"about": "An empty level within 1.2 eV of the vacuum is left out.", "r²SCAN+rVV10": {"free_adsorbate": {"highest_filled": -7.38, "lowest_empty": -3.94}}}, "runs_below": "They are those on the slab with its adsorbate, and any that ran out of memory. The references' had like inputs, and are left out with their warnings. The first steps were stopped after six on purpose, which the DFT code can call a failure.", "run_times": ["relaxations with a learned potential, and not DFT (86 atoms): 36 s on one shared H100.", "search for poses with the learned potential PET-MAD-S 1.6.0 and D3 (86 atoms): 322 s on 16 vCPUs (Intel Xeon).", "r²SCAN+rVV10 first steps from several poses in the DFT code, 2 runs (86 atoms): 2,038 to 4,217 s each on 8 vCPUs (AMD EPYC).", "r²SCAN+rVV10 relaxation, 3 runs (86 atoms): 628 to 3,952 s each on 8 vCPUs (AMD EPYC, Intel Xeon).", "r²SCAN+rVV10 single point (86 atoms): 2,634 s on 16 vCPUs (AMD EPYC).", "run in the DFT code that needed more memory: 405 s on 8 vCPUs (AMD EPYC).", "rev-vdW-DF2 relaxation (86 atoms): 319 s on 8 vCPUs (Intel Xeon).", "rev-vdW-DF2 single point (86 atoms): 147 s on 8 vCPUs (Intel Xeon).", "vdW-DF2 relaxation (86 atoms): 488 s on 8 vCPUs (Intel Xeon).", "vdW-DF2 single point (86 atoms): 161 s on 8 vCPUs (Intel Xeon).", "RPBE relaxation (86 atoms): 376 s on 8 vCPUs (Intel Xeon).", "RPBE single point (86 atoms): 141 s on 8 vCPUs (Intel Xeon)."]}